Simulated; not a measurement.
{"material": "amorphous Al₁O₀.₃₃N₀.₇₈ on InAs", "family": "amorphous insulators on silicon, germanium and other cubic channels", "design": {"channel": "InAs", "host": "Al", "guest": null, "share": 0.2, "nitrogen": 0.7}, "what": "one periodic stack of amorphous Al₁O₀.₃₃N₀.₇₈ and InAs(001), with two interfaces", "formula": "Al99In48As40N83O36", "method": "A stack is periodic, with two abrupt interfaces on InAs(001), and has no native oxide, interlayer, hydrogen or fixed charge. Both of the channel's faces end in In. The insulator has just enough extra anions to take the electrons of the faces' cut bonds. The insulator was melted and quenched between the faces by the learned potential PET-MAD, with every mass set to 25 u, under restraints that keep the channel whole, its back bonds free of anions, the anions apart and the film unpolarised. Then r²SCAN relaxed it for up to about eight steps at one k-point, with the channel's inner planes held, and lined up the two sides by the potentials at their atoms. The insulator's edges are medians over 6 cells of the glass alone, which PET-MAD quenched and r²SCAN relaxed. They are from PBE0 with 1/ε∞ of exact exchange, in one snapshot of PET-MAD's zero-point and 300 K vibrations. The channel's edges are HSE06's at r²SCAN's lattice, with the valence edge raised as spin–orbit coupling raises r²SCAN's. The code is our DFT code, but for the channel's lattice and spin–orbit shift and the glass's ε∞, which are VASP's.", "check_against_measurements": {"summary": "This method failed its check, against internal photoemission from one group on 12 channels and photoemission from seven groups on silicon. Between channels, a change in the insulator's conduction edge over the channel's valence edge was 0.68 eV off (root mean square), where 0.5 was allowed and predicting no change gives 0.70. A change of insulator was 0.69 eV off for electrons, against 0.64, and 0.87 for holes, against 0.92. Without silica, both were about twice as far off as predicting no change. Against internal photoemission, the conduction edges of insulators other than silica lay 0.5 eV too low on silicon, on average, and 0.5 eV too high on germanium. Barriers for holes were 0.7 eV too high on average, and Al₂O₃'s and HfO₂'s on silicon 0.9 to 2.3 eV too high. Nine of the alloy channels weren't compared, SiGe among them. The channel's gap, which the barrier for electrons subtracts, is unchecked, as are the density, the permittivity and the bonds.", "properties": {}}, "caveats": ["The potential feels no long-range field, and it sets where the ions near the interface end up, and so the interface's dipole. Melting eight pairs again in r²SCAN moved their mean barriers by up to 0.7 eV, and the standard errors leave that out.", "A stack has a gap if r²SCAN gives it over 0.3 eV at its one k-point. The others are averaged in, and the mean is unsound if they are the majority.", "By our own rule, a cell is partly crystallised if its cations' strongest Bragg peak is over half a perfect crystal's. Glassy ones have 0.15 to 0.4 of it, and some lie between.", "The hybrid's gaps of these glasses can miss those of real films by about 2 eV either way. Silica's is 9.9 eV against a measured 8.9 (Afanas'ev and Stesmans, 2000)."], "this_stack": {"electron_barrier_ev": 2.578, "hole_barrier_ev": 1.55, "r2scan_gap_at_one_k_point_ev": 0.047}, "mean_of_all_stacks": {"electron_barrier_ev": 2.73, "hole_barrier_ev": 1.398, "percent_with_a_gap": 70.0}, "partly_crystallised": false, "strongest_bragg_peak_of_the_cations": 0.187, "mean_atom_of_the_channel_faces": {"bonds_to_insulator_anions": 1.688, "bonds_to_insulator_cations": 0.562, "bonds_along_the_face": 0.125, "share_with_under_four_bonds": 0.25}, "largest_force_left_ev_angstrom": 0.11, "quench_ps": 13.8, "structure_from_learned_potential": {"lattice_angstrom": [[12.219, 0.0, 0.0], [0.0, 12.219, 0.0], [0.0, 0.0, 34.957]], "sites_fractional": [["In", 0.0593, 0.0777, 0.4308], ["In", 0.277, 0.2741, 0.4327], ["In", 0.0021, 0.5206, 0.4232], ["In", 0.2933, 0.8024, 0.4342], ["In", 0.4864, 0.0329, 0.4244], ["In", 0.6915, 0.2497, 0.4455], ["In", 0.4648, 0.4828, 0.4434], ["In", 0.7356, 0.803, 0.4443], ["As", 0.1343, 0.3878, 0.3876], ["As", 0.3694, 0.1545, 0.3808], ["As", 0.1221, 0.8897, 0.3971], ["As", 0.3761, 0.6334, 0.3963], ["As", 0.6179, 0.392, 0.3955], ["As", 0.8692, 0.1492, 0.402], ["As", 0.6218, 0.8923, 0.39], ["As", 0.8578, 0.6564, 0.3981], ["In", 0.0013, 0.2545, 0.3493], ["In", 0.2496, 0.0004, 0.3488], ["In", 0.0004, 0.7599, 0.3507], ["In", 0.2604, 0.5121, 0.3471], ["In", 0.5156, 0.2678, 0.3457], ["In", 0.7629, 0.0121, 0.3504], ["In", 0.5037, 0.7504, 0.3494], ["In", 0.7523, 0.5082, 0.351], ["As", 0.125, 0.125, 0.3058], ["As", 0.375, 0.375, 0.3058], ["As", 0.125, 0.625, 0.3058], ["As", 0.375, 0.875, 0.3058], ["As", 0.625, 0.125, 0.3058], ["As", 0.875, 0.375, 0.3058], ["As", 0.625, 0.625, 0.3058], ["As", 0.875, 0.875, 0.3058], ["In", 0.0, 0.0, 0.2621], ["In", 0.25, 0.25, 0.2621], ["In", 0.0, 0.5, 0.2621], ["In", 0.25, 0.75, 0.2621], ["In", 0.5, 0.0, 0.2621], ["In", 0.75, 0.25, 0.2621], ["In", 0.5, 0.5, 0.2621], ["In", 0.75, 0.75, 0.2621], ["As", 0.125, 0.375, 0.2185], ["As", 0.375, 0.125, 0.2185], ["As", 0.125, 0.875, 0.2185], ["As", 0.375, 0.625, 0.2185], ["As", 0.625, 0.375, 0.2185], ["As", 0.875, 0.125, 0.2185], ["As", 0.625, 0.875, 0.2185], ["As", 0.875, 0.625, 0.2185], ["In", 0.0, 0.25, 0.1748], ["In", 0.25, 0.0, 0.1748], ["In", 0.0, 0.75, 0.1748], ["In", 0.25, 0.5, 0.1748], ["In", 0.5, 0.25, 0.1748], ["In", 0.75, 0.0, 0.1748], ["In", 0.5, 0.75, 0.1748], ["In", 0.75, 0.5, 0.1748], ["As", 0.125, 0.125, 0.1311], ["As", 0.375, 0.375, 0.1311], ["As", 0.125, 0.625, 0.1311], ["As", 0.375, 0.875, 0.1311], ["As", 0.625, 0.125, 0.1311], ["As", 0.875, 0.375, 0.1311], ["As", 0.625, 0.625, 0.1311], ["As", 0.875, 0.875, 0.1311], ["In", 0.0063, 0.9933, 0.0883], ["In", 0.2432, 0.2554, 0.0877], ["In", 0.9946, 0.5036, 0.0865], ["In", 0.2541, 0.7555, 0.0861], ["In", 0.4953, 0.9993, 0.0855], ["In", 0.7487, 0.2515, 0.0904], ["In", 0.5001, 0.5048, 0.0865], ["In", 0.747, 0.7504, 0.0824], ["As", 0.1166, 0.3746, 0.0431], ["As", 0.3586, 0.1227, 0.0453], ["As", 0.1252, 0.8716, 0.0418], ["As", 0.3891, 0.6402, 0.0387], ["As", 0.6314, 0.3768, 0.0459], ["As", 0.8941, 0.1423, 0.0516], ["As", 0.6138, 0.8776, 0.037], ["As", 0.8738, 0.6181, 0.0375], ["In", 0.989, 0.2472, 0.9923], ["In", 0.2063, 0.0283, 0.9976], ["In", 0.0466, 0.7073, 0.9965], ["In", 0.2126, 0.5437, 0.0131], ["In", 0.4805, 0.2666, 0.01], ["In", 0.7536, 0.0337, 0.0139], ["In", 0.4936, 0.7544, 0.98], ["In", 0.7841, 0.4497, 0.9951], ["Al", 0.5322, 0.2968, 0.7997], ["N", 0.4202, 0.8116, 0.9248], ["O", 0.768, 0.5657, 0.5964], ["O", 0.6249, 0.188, 0.6117], ["N", 0.2684, 0.8523, 0.6271], ["Al", 0.368, 0.4656, 0.7806], ["Al", 0.2737, 0.9951, 0.7127], ["N", 0.8802, 0.3961, 0.5572], ["N", 0.2895, 0.2256, 0.9071], ["N", 0.5857, 0.999, 0.8132], ["Al", 0.32, 0.4051, 0.5135], ["N", 0.0005, 0.5276, 0.8906], ["Al", 0.917, 0.0547, 0.8705], ["O", 0.8126, 0.5378, 0.9427], ["Al", 0.5271, 0.9176, 0.9065], ["N", 0.1172, 0.861, 0.5634], ["Al", 0.1367, 0.7566, 0.8384], ["O", 0.6938, 0.3794, 0.6469], ["Al", 0.4678, 0.6817, 0.813], ["O", 0.1333, 0.6725, 0.6215], ["Al", 0.7855, 0.4091, 0.6842], ["Al", 0.6222, 0.8531, 0.8251], ["N", 0.6079, 0.9888, 0.9393], ["Al", 0.1366, 0.5722, 0.7827], ["N", 0.249, 0.105, 0.6046], ["O", 0.8101, 0.0374, 0.7717], ["Al", 0.7538, 0.2863, 0.9323], ["O", 0.9092, 0.6819, 0.5692], ["N", 0.2185, 0.8887, 0.8634], ["O", 0.882, 0.2724, 0.7425], ["N", 0.0274, 0.097, 0.5791], ["Al", 0.7533, 0.3262, 0.7636], ["N", 0.4351, 0.6075, 0.7671], ["Al", 0.0387, 0.9983, 0.6833], ["Al", 0.1997, 0.5889, 0.6575], ["N", 0.9915, 0.725, 0.692], ["N", 0.022, 0.9099, 0.6356], ["Al", 0.1536, 0.0153, 0.5641], ["Al", 0.9942, 0.3312, 0.7733], ["N", 0.4136, 0.3243, 0.6125], ["N", 0.3087, 0.6877, 0.5625], ["Al", 0.1026, 0.1643, 0.6197], ["Al", 0.1801, 0.1814, 0.5136], ["Al", 0.3543, 0.3977, 0.6559], ["Al", 0.302, 0.8921, 0.8177], ["Al", 0.1619, 0.1383, 0.9255], ["Al", 0.5403, 0.7143, 0.7465], ["Al", 0.9037, 0.4431, 0.9172], ["N", 0.8195, 0.3863, 0.805], ["N", 0.1745, 0.6117, 0.8313], ["Al", 0.9015, 0.2043, 0.6958], ["Al", 0.0445, 0.3282, 0.4823], ["Al", 0.2043, 0.7736, 0.5317], ["N", 0.8025, 0.5847, 0.8428], ["N", 0.0574, 0.1472, 0.6727], ["Al", 0.9431, 0.2529, 0.5678], ["N", 0.6534, 0.0231, 0.5496], ["Al", 0.623, 0.1659, 0.7268], ["N", 0.2733, 0.131, 0.7334], ["N", 0.5974, 0.3968, 0.8372], ["O", 0.079, 0.7045, 0.5147], ["N", 0.8885, 0.9715, 0.693], ["O", 0.8865, 0.8911, 0.5568], ["O", 0.4719, 0.9716, 0.5121], ["O", 0.432, 0.0178, 0.8843], ["N", 0.823, 0.7363, 0.9107], ["Al", 0.5122, 0.7086, 0.8968], ["N", 0.4015, 0.3321, 0.4746], ["Al", 0.5358, 0.2774, 0.5851], ["O", 0.4238, 0.4506, 0.5462], ["Al", 0.3769, 0.7863, 0.5978], ["Al", 0.1024, 0.2317, 0.8497], ["Al", 0.2972, 0.8939, 0.9087], ["O", 0.9583, 0.5275, 0.6286], ["N", 0.9917, 0.2406, 0.8151], ["N", 0.8289, 0.6253, 0.7655], ["Al", 0.5335, 0.4012, 0.7178], ["N", 0.3423, 0.9644, 0.443], ["N", 0.8162, 0.1329, 0.8394], ["Al", 0.132, 0.7511, 0.7126], ["Al", 0.4618, 0.0714, 0.836], ["N", 0.6273, 0.389, 0.5677], ["Al", 0.7047, 0.7815, 0.6851], ["Al", 0.0182, 0.4048, 0.646], ["Al", 0.8998, 0.849, 0.9375], ["Al", 0.207, 0.5888, 0.5858], ["Al", 0.7391, 0.8962, 0.5473], ["Al", 0.9242, 0.855, 0.8212], ["O", 0.9094, 0.3374, 0.6725], ["N", 0.689, 0.4236, 0.7278], ["N", 0.1468, 0.9081, 0.7139], ["O", 0.1143, 0.4777, 0.6794], ["N", 0.0251, 0.4701, 0.478], ["O", 0.8219, 0.9186, 0.9738], ["Al", 0.9103, 0.6283, 0.6617], ["Al", 0.5365, 0.466, 0.944], ["N", 0.4727, 0.6212, 0.8595], ["Al", 0.8613, 0.2765, 0.8412], ["O", 0.4195, 0.8161, 0.8184], ["N", 0.8092, 0.0349, 0.6158], ["N", 0.4656, 0.1839, 0.55], ["O", 0.6542, 0.3864, 0.9542], ["O", 0.1785, 0.8532, 0.7936], ["Al", 0.7388, 0.4443, 0.8471], ["O", 0.3731, 0.0104, 0.7999], ["Al", 0.3476, 0.8074, 0.6706], ["Al", 0.1207, 0.4984, 0.8612], ["Al", 0.7825, 0.7079, 0.5978], ["N", 0.64, 0.9151, 0.6663], ["Al", 0.4908, 0.9559, 0.7718], ["N", 0.4688, 0.7537, 0.6421], ["O", 0.5457, 0.0454, 0.7334], ["Al", 0.113, 0.5565, 0.5089], ["N", 0.4738, 0.8453, 0.7353], ["Al", 0.9373, 0.9862, 0.5967], ["O", 0.8045, 0.204, 0.5562], ["Al", 0.1844, 0.4073, 0.7197], ["Al", 0.4777, 0.4796, 0.8571], ["N", 0.2611, 0.5366, 0.4978], ["Al", 0.8831, 0.5227, 0.8002], ["O", 0.0799, 0.6819, 0.7552], ["Al", 0.7567, 0.0078, 0.939], ["Al", 0.1591, 0.1586, 0.772], ["Al", 0.726, 0.1111, 0.5835], ["N", 0.4634, 0.1885, 0.9544], ["Al", 0.3634, 0.6416, 0.5119], ["N", 0.8132, 0.7435, 0.6474], ["Al", 0.0852, 0.9291, 0.7637], ["O", 0.7832, 0.8088, 0.7268], ["N", 0.778, 0.8326, 0.8266], ["Al", 0.9199, 0.8386, 0.6651], ["N", 0.3777, 0.9669, 0.6772], ["Al", 0.3843, 0.2451, 0.7209], ["N", 0.262, 0.0118, 0.9383], ["N", 0.7419, 0.1478, 0.9627], ["N", 0.9922, 0.7499, 0.847], ["Al", 0.9175, 0.6488, 0.8752], ["O", 0.6413, 0.2164, 0.9024], ["N", 0.0601, 0.3081, 0.6078], ["Al", 0.8455, 0.9316, 0.7407], ["N", 0.0624, 0.119, 0.8859], ["N", 0.4563, 0.9346, 0.595], ["N", 0.1166, 0.1562, 0.9744], ["N", 0.2294, 0.042, 0.5197], ["Al", 0.6149, 0.9993, 0.498], ["Al", 0.1301, 0.8215, 0.6153], ["N", 0.6078, 0.8221, 0.8779], ["N", 0.8867, 0.346, 0.9603], ["Al", 0.6615, 0.4766, 0.6079], ["N", 0.467, 0.3952, 0.9012], ["Al", 0.5125, 0.2327, 0.4989], ["O", 0.0438, 0.2671, 0.528], ["N", 0.044, 0.0698, 0.7584], ["N", 0.9907, 0.9857, 0.8298], ["N", 0.1738, 0.3591, 0.8564], ["Al", 0.1684, 0.2094, 0.7024], ["Al", 0.6387, 0.2447, 0.6582], ["N", 0.4442, 0.3466, 0.759], ["N", 0.6396, 0.3348, 0.4983], ["Al", 0.5547, 0.2925, 0.874], ["N", 0.7411, 0.1634, 0.6886], ["N", 0.7106, 0.8785, 0.4948], ["Al", 0.3331, 0.2228, 0.5794], ["N", 0.5288, 0.2545, 0.696], ["N", 0.1152, 0.2925, 0.7444], ["N", 0.5826, 0.1228, 0.4674], ["N", 0.4556, 0.2203, 0.8404], ["Al", 0.7491, 0.3377, 0.5417], ["Al", 0.7635, 0.0225, 0.6642], ["Al", 0.9895, 0.7854, 0.5472], ["Al", 0.4208, 0.4786, 0.5962], ["N", 0.2433, 0.5054, 0.7522], ["N", 0.8462, 0.9561, 0.901], ["O", 0.0265, 0.8078, 0.9517], ["N", 0.2455, 0.2979, 0.5426], ["N", 0.6213, 0.6621, 0.7033], ["O", 0.5036, 0.5722, 0.4965], ["Al", 0.336, 0.9898, 0.6255], ["Al", 0.7487, 0.6904, 0.8071], ["O", 0.0167, 0.4784, 0.7845], ["Al", 0.7271, 0.6409, 0.9304], ["Al", 0.1228, 0.3676, 0.5644], ["N", 0.5772, 0.6246, 0.9398], ["Al", 0.9336, 0.7153, 0.7426], ["O", 0.9528, 0.8521, 0.7667], ["Al", 0.7085, 0.0926, 0.8048], ["Al", 0.9225, 0.5282, 0.5772], ["O", 0.4214, 0.4083, 0.974], ["N", 0.8133, 0.3561, 0.8852], ["N", 0.2861, 0.5097, 0.6231], ["O", 0.6799, 0.8072, 0.5844], ["N", 0.2618, 0.6878, 0.6937], ["Al", 0.9377, 0.0986, 0.7964], ["N", 0.1301, 0.2129, 0.4632], ["O", 0.8294, 0.5438, 0.6904], ["Al", 0.3728, 0.1051, 0.9233], ["Al", 0.5169, 0.9421, 0.6977], ["Al", 0.3874, 0.3124, 0.9356], ["Al", 0.3456, 0.5902, 0.7243], ["N", 0.6521, 0.2167, 0.7764], ["N", 0.5373, 0.5474, 0.6167], ["Al", 0.5727, 0.8595, 0.6205], ["Al", 0.335, 0.9517, 0.495], ["N", 0.4362, 0.501, 0.6907], ["Al", 0.5589, 0.4531, 0.5242], ["N", 0.2756, 0.3154, 0.6899], ["Al", 0.517, 0.6144, 0.6619], ["N", 0.6074, 0.7271, 0.7944], ["N", 0.3105, 0.7892, 0.4952], ["Al", 0.3171, 0.3083, 0.8587], ["Al", 0.7615, 0.8408, 0.8793], ["N", 0.0955, 0.5146, 0.56], ["O", 0.3689, 0.4262, 0.829], ["Al", 0.5012, 0.0317, 0.5575], ["Al", 0.7307, 0.5748, 0.7272], ["Al", 0.1253, 0.0143, 0.8513], ["Al", 0.5993, 0.136, 0.9428], ["O", 0.1895, 0.1297, 0.8225]]}, "structure_after_r2scan": {"lattice_angstrom": [[12.219, 0.0, 0.0], [0.0, 12.219, 0.0], [0.0, 0.0, 34.957]], "sites_fractional": [["In", 0.0598, 0.0535, 0.4323], ["In", 0.275, 0.2545, 0.4333], ["In", 0.0021, 0.4993, 0.4249], ["In", 0.2917, 0.7761, 0.4341], ["In", 0.4834, 0.0098, 0.425], ["In", 0.691, 0.2232, 0.4463], ["In", 0.4647, 0.4543, 0.4452], ["In", 0.7388, 0.7777, 0.4437], ["As", 0.1396, 0.3769, 0.388], ["As", 0.3732, 0.14, 0.3817], ["As", 0.1234, 0.8743, 0.3964], ["As", 0.3841, 0.6149, 0.3968], ["As", 0.6214, 0.376, 0.3974], ["As", 0.872, 0.1369, 0.4032], ["As", 0.6255, 0.8783, 0.3905], ["As", 0.8627, 0.6397, 0.3984], ["In", 0.9982, 0.2498, 0.3503], ["In", 0.2458, 0.9954, 0.3491], ["In", 0.9969, 0.7542, 0.3505], ["In", 0.2588, 0.5093, 0.3475], ["In", 0.5113, 0.2633, 0.3466], ["In", 0.7585, 0.0067, 0.3511], ["In", 0.5007, 0.7457, 0.3498], ["In", 0.7473, 0.5009, 0.3513], ["As", 0.125, 0.125, 0.3058], ["As", 0.375, 0.375, 0.3058], ["As", 0.125, 0.625, 0.3058], ["As", 0.375, 0.875, 0.3058], ["As", 0.625, 0.125, 0.3058], ["As", 0.875, 0.375, 0.3058], ["As", 0.625, 0.625, 0.3058], ["As", 0.875, 0.875, 0.3058], ["In", 0.0, 0.0, 0.2621], ["In", 0.25, 0.25, 0.2621], ["In", 0.0, 0.5, 0.2621], ["In", 0.25, 0.75, 0.2621], ["In", 0.5, 0.0, 0.2621], ["In", 0.75, 0.25, 0.2621], ["In", 0.5, 0.5, 0.2621], ["In", 0.75, 0.75, 0.2621], ["As", 0.125, 0.375, 0.2185], ["As", 0.375, 0.125, 0.2185], ["As", 0.125, 0.875, 0.2185], ["As", 0.375, 0.625, 0.2185], ["As", 0.625, 0.375, 0.2185], ["As", 0.875, 0.125, 0.2185], ["As", 0.625, 0.875, 0.2185], ["As", 0.875, 0.625, 0.2185], ["In", 0.0, 0.25, 0.1748], ["In", 0.25, 0.0, 0.1748], ["In", 0.0, 0.75, 0.1748], ["In", 0.25, 0.5, 0.1748], ["In", 0.5, 0.25, 0.1748], ["In", 0.75, 0.0, 0.1748], ["In", 0.5, 0.75, 0.1748], ["In", 0.75, 0.5, 0.1748], ["As", 0.125, 0.125, 0.1311], ["As", 0.375, 0.375, 0.1311], ["As", 0.125, 0.625, 0.1311], ["As", 0.375, 0.875, 0.1311], ["As", 0.625, 0.125, 0.1311], ["As", 0.875, 0.375, 0.1311], ["As", 0.625, 0.625, 0.1311], ["As", 0.875, 0.875, 0.1311], ["In", 0.0114, 0.9877, 0.0892], ["In", 0.249, 0.2495, 0.0876], ["In", 0.9969, 0.4996, 0.0855], ["In", 0.2591, 0.7481, 0.0862], ["In", 0.5035, 0.9907, 0.086], ["In", 0.7547, 0.2454, 0.0903], ["In", 0.5054, 0.498, 0.0865], ["In", 0.7514, 0.7442, 0.0822], ["As", 0.1196, 0.3649, 0.0431], ["As", 0.3618, 0.1099, 0.0469], ["As", 0.1254, 0.8617, 0.0429], ["As", 0.3889, 0.6259, 0.0391], ["As", 0.6328, 0.3652, 0.0457], ["As", 0.8987, 0.1327, 0.052], ["As", 0.6181, 0.866, 0.0372], ["As", 0.8703, 0.607, 0.0361], ["In", 0.0002, 0.2303, 0.9935], ["In", 0.216, 0.0107, 0.9987], ["In", 0.0453, 0.6979, 0.9989], ["In", 0.2096, 0.5354, 0.0116], ["In", 0.4884, 0.2443, 0.0098], ["In", 0.7653, 0.0141, 0.0144], ["In", 0.497, 0.7314, 0.9805], ["In", 0.7851, 0.4222, 0.9944], ["Al", 0.5342, 0.2584, 0.8003], ["N", 0.4217, 0.7785, 0.9249], ["O", 0.7675, 0.5257, 0.5967], ["O", 0.6224, 0.1476, 0.6129], ["N", 0.2678, 0.814, 0.6272], ["Al", 0.3694, 0.4268, 0.7811], ["Al", 0.2757, 0.9537, 0.7141], ["N", 0.8805, 0.3582, 0.5574], ["N", 0.2945, 0.1932, 0.9069], ["N", 0.5876, 0.9593, 0.8138], ["Al", 0.3197, 0.3713, 0.5147], ["N", 0.0027, 0.4914, 0.892], ["Al", 0.9185, 0.0175, 0.8715], ["O", 0.8107, 0.5033, 0.9408], ["Al", 0.529, 0.8824, 0.9065], ["N", 0.1155, 0.8254, 0.5636], ["Al", 0.1427, 0.7259, 0.8399], ["O", 0.6942, 0.3381, 0.6478], ["Al", 0.4683, 0.6445, 0.8137], ["O", 0.1334, 0.6344, 0.6218], ["Al", 0.7852, 0.3676, 0.6853], ["Al", 0.625, 0.8141, 0.8259], ["N", 0.6086, 0.9537, 0.9395], ["Al", 0.1336, 0.5324, 0.7821], ["N", 0.2473, 0.0659, 0.6044], ["O", 0.8108, 0.9963, 0.7722], ["Al", 0.7556, 0.2505, 0.9331], ["O", 0.9084, 0.6436, 0.5696], ["N", 0.2209, 0.8528, 0.8644], ["O", 0.8815, 0.2343, 0.7428], ["N", 0.0244, 0.0604, 0.5794], ["Al", 0.7532, 0.2863, 0.7645], ["N", 0.4347, 0.5684, 0.7678], ["Al", 0.0387, 0.9573, 0.6834], ["Al", 0.1974, 0.5492, 0.6579], ["N", 0.9904, 0.6849, 0.6921], ["N", 0.0205, 0.8704, 0.6356], ["Al", 0.1514, 0.9799, 0.5642], ["Al", 0.9938, 0.291, 0.7736], ["N", 0.4123, 0.2858, 0.6135], ["N", 0.3068, 0.6523, 0.5622], ["Al", 0.1012, 0.1254, 0.6203], ["Al", 0.1782, 0.1493, 0.5135], ["Al", 0.3526, 0.3584, 0.657], ["Al", 0.3044, 0.8581, 0.8185], ["Al", 0.166, 0.1085, 0.9254], ["Al", 0.5397, 0.6751, 0.7473], ["Al", 0.9035, 0.4071, 0.9175], ["N", 0.8196, 0.3463, 0.8057], ["N", 0.1661, 0.5759, 0.8317], ["Al", 0.9017, 0.1647, 0.6966], ["Al", 0.0392, 0.2973, 0.4834], ["Al", 0.2025, 0.7396, 0.5319], ["N", 0.8059, 0.5458, 0.8435], ["N", 0.0563, 0.1069, 0.6733], ["Al", 0.9427, 0.2128, 0.5685], ["N", 0.6519, 0.9864, 0.55], ["Al", 0.6228, 0.1252, 0.7276], ["N", 0.2727, 0.0904, 0.7341], ["N", 0.5988, 0.3607, 0.8372], ["O", 0.0774, 0.6691, 0.515], ["N", 0.8887, 0.9305, 0.6932], ["O", 0.8852, 0.8537, 0.5565], ["O", 0.4704, 0.9395, 0.5119], ["O", 0.4322, 0.9818, 0.8846], ["N", 0.8282, 0.7028, 0.9113], ["Al", 0.512, 0.6728, 0.8976], ["N", 0.4018, 0.3011, 0.4754], ["Al", 0.5347, 0.2382, 0.5865], ["O", 0.4227, 0.4157, 0.5477], ["Al", 0.3758, 0.7485, 0.5979], ["Al", 0.1032, 0.194, 0.8498], ["Al", 0.2994, 0.862, 0.9101], ["O", 0.9583, 0.4877, 0.6292], ["N", 0.9929, 0.2015, 0.8154], ["N", 0.8284, 0.5845, 0.7661], ["Al", 0.5329, 0.3609, 0.7185], ["N", 0.3404, 0.9381, 0.4433], ["N", 0.819, 0.0931, 0.8391], ["Al", 0.1311, 0.7112, 0.7128], ["Al", 0.4645, 0.0346, 0.8365], ["N", 0.6259, 0.3496, 0.5691], ["Al", 0.7042, 0.7414, 0.6861], ["Al", 0.0176, 0.3649, 0.6469], ["Al", 0.902, 0.8185, 0.9381], ["Al", 0.2075, 0.5522, 0.5862], ["Al", 0.737, 0.8592, 0.5474], ["Al", 0.9255, 0.8154, 0.821], ["O", 0.9091, 0.2971, 0.6728], ["N", 0.688, 0.3833, 0.7286], ["N", 0.1468, 0.8684, 0.7142], ["O", 0.1143, 0.4371, 0.68], ["N", 0.0188, 0.4395, 0.479], ["O", 0.8269, 0.8893, 0.9749], ["Al", 0.9084, 0.5877, 0.6623], ["Al", 0.5401, 0.4335, 0.944], ["N", 0.4687, 0.5853, 0.8604], ["Al", 0.8627, 0.2368, 0.8419], ["O", 0.418, 0.7778, 0.818], ["N", 0.8079, 0.9954, 0.6164], ["N", 0.4645, 0.1478, 0.5506], ["O", 0.6558, 0.3515, 0.9545], ["O", 0.1808, 0.8164, 0.7946], ["Al", 0.7409, 0.405, 0.8481], ["O", 0.3759, 0.9741, 0.8002], ["Al", 0.346, 0.7678, 0.6706], ["Al", 0.1194, 0.4586, 0.8627], ["Al", 0.7811, 0.668, 0.5982], ["N", 0.6398, 0.8745, 0.667], ["Al", 0.4922, 0.9154, 0.7727], ["N", 0.468, 0.7138, 0.6422], ["O", 0.5471, 0.0044, 0.734], ["Al", 0.1122, 0.5218, 0.5097], ["N", 0.4728, 0.8058, 0.736], ["Al", 0.9358, 0.9479, 0.5971], ["O", 0.8025, 0.1668, 0.5572], ["Al", 0.1839, 0.3664, 0.7205], ["Al", 0.4795, 0.4435, 0.8575], ["N", 0.2604, 0.5018, 0.4976], ["Al", 0.8825, 0.4821, 0.8006], ["O", 0.0781, 0.6425, 0.7553], ["Al", 0.7568, 0.9732, 0.9398], ["Al", 0.1585, 0.119, 0.7728], ["Al", 0.7245, 0.0727, 0.5845], ["N", 0.466, 0.1559, 0.9554], ["Al", 0.3611, 0.6088, 0.512], ["N", 0.8116, 0.703, 0.648], ["Al", 0.0864, 0.8888, 0.7643], ["O", 0.7841, 0.7687, 0.7275], ["N", 0.7807, 0.7921, 0.8275], ["Al", 0.9191, 0.7983, 0.6652], ["N", 0.3771, 0.9271, 0.6778], ["Al", 0.3836, 0.2046, 0.722], ["N", 0.2644, 0.9819, 0.939], ["N", 0.7443, 0.1141, 0.9623], ["N", 0.9978, 0.7095, 0.8471], ["Al", 0.918, 0.6112, 0.8768], ["O", 0.6426, 0.1812, 0.9029], ["N", 0.0592, 0.2694, 0.6083], ["Al", 0.8468, 0.8915, 0.7412], ["N", 0.0642, 0.0835, 0.8865], ["N", 0.456, 0.8959, 0.5952], ["N", 0.1245, 0.1362, 0.9741], ["N", 0.2237, 0.0086, 0.5191], ["Al", 0.614, 0.9676, 0.4981], ["Al", 0.1298, 0.7833, 0.6154], ["N", 0.6095, 0.7847, 0.8784], ["N", 0.8872, 0.3153, 0.961], ["Al", 0.6621, 0.4364, 0.6093], ["N", 0.4708, 0.3607, 0.9015], ["Al", 0.5117, 0.2001, 0.4999], ["O", 0.0424, 0.2322, 0.5285], ["N", 0.0434, 0.0291, 0.7599], ["N", 0.9932, 0.9443, 0.8312], ["N", 0.1757, 0.3217, 0.8567], ["Al", 0.1683, 0.1685, 0.7031], ["Al", 0.6379, 0.2041, 0.6593], ["N", 0.444, 0.3071, 0.7598], ["N", 0.6394, 0.3043, 0.4992], ["Al", 0.5563, 0.2568, 0.8746], ["N", 0.7414, 0.1233, 0.6894], ["N", 0.7084, 0.8474, 0.4946], ["Al", 0.3316, 0.1857, 0.58], ["N", 0.5279, 0.2137, 0.6968], ["N", 0.1146, 0.2516, 0.7449], ["N", 0.5837, 0.0933, 0.4681], ["N", 0.4578, 0.1837, 0.8408], ["Al", 0.7477, 0.3007, 0.5426], ["Al", 0.763, 0.982, 0.665], ["Al", 0.9882, 0.7484, 0.548], ["Al", 0.4203, 0.4391, 0.5978], ["N", 0.2428, 0.4655, 0.7532], ["N", 0.845, 0.9213, 0.9014], ["O", 0.0329, 0.7823, 0.9497], ["N", 0.2449, 0.2628, 0.5432], ["N", 0.6204, 0.6218, 0.7041], ["O", 0.5025, 0.5396, 0.4983], ["Al", 0.3351, 0.9509, 0.626], ["Al", 0.7496, 0.6503, 0.8081], ["O", 0.0163, 0.4382, 0.7852], ["Al", 0.7282, 0.6104, 0.9308], ["Al", 0.122, 0.3304, 0.5655], ["N", 0.5794, 0.5921, 0.9402], ["Al", 0.9313, 0.6762, 0.7428], ["O", 0.9536, 0.812, 0.7673], ["Al", 0.7097, 0.0529, 0.8051], ["Al", 0.9238, 0.4904, 0.5778], ["O", 0.4252, 0.3776, 0.9737], ["N", 0.8168, 0.3168, 0.8856], ["N", 0.2853, 0.4713, 0.6235], ["O", 0.6787, 0.7673, 0.5843], ["N", 0.2612, 0.6481, 0.6938], ["Al", 0.9374, 0.0588, 0.7978], ["N", 0.1308, 0.1888, 0.4631], ["O", 0.8278, 0.5031, 0.6909], ["Al", 0.3769, 0.0726, 0.9238], ["Al", 0.5161, 0.9021, 0.6983], ["Al", 0.3911, 0.2795, 0.9361], ["Al", 0.3446, 0.5507, 0.7249], ["N", 0.6525, 0.1769, 0.7769], ["N", 0.5377, 0.5069, 0.6183], ["Al", 0.572, 0.8199, 0.6209], ["Al", 0.3325, 0.9205, 0.4953], ["N", 0.4349, 0.4609, 0.6914], ["Al", 0.5576, 0.4195, 0.5263], ["N", 0.2753, 0.2749, 0.6908], ["Al", 0.5157, 0.5752, 0.6631], ["N", 0.6083, 0.6883, 0.7952], ["N", 0.3076, 0.7573, 0.495], ["Al", 0.3204, 0.2714, 0.859], ["Al", 0.7626, 0.8056, 0.8802], ["N", 0.0951, 0.4774, 0.5605], ["O", 0.3695, 0.39, 0.8297], ["Al", 0.5003, 0.9947, 0.5582], ["Al", 0.7296, 0.5341, 0.7281], ["Al", 0.1269, 0.9779, 0.8528], ["Al", 0.6008, 0.1011, 0.9434], ["O", 0.1902, 0.092, 0.8231]]}, "definitions": "The barrier for holes is the channel's valence edge less the insulator's, and that for electrons is the insulator's conduction edge less the channel's. By our own rule, the glass's valence edge passes over one filled level for every 20 anions, which in oxides usually puts it 0.2 to 0.7 eV under the highest, and with nitrogen can put it further. Its conduction edge passes over up to as many empty levels that are spread over fewer than ten atoms.", "run_times": ["r²SCAN and HSE06 on the channel's crystal in our DFT code (8 atoms): 52 s on 16 vCPUs (AMD EPYC).", "melt, quench and vibrations of the glass with PET-MAD, 6 runs (135 atoms): 2,981 to 3,969 s each on 4 vCPUs (AMD EPYC).", "r²SCAN relaxation of the glass in our DFT code, 6 runs (135 atoms): 101 to 313 s each on 16 vCPUs (AMD EPYC, Intel Xeon).", "levels of the glass in our DFT code, once with HSE06 and twice with dielectric-dependent PBE0, 6 runs (135 atoms): 125 to 267 s each on 16 vCPUs (AMD EPYC).", "melt and quench of the insulator on the channel with PET-MAD, 10 runs (306 atoms): 746 to 2,003 s each on 16 vCPUs (AMD EPYC, Intel Xeon).", "r²SCAN relaxation of the stack in our DFT code, 10 runs (306 atoms): 301 to 736 s each on 16 vCPUs (AMD EPYC, Intel Xeon)."]}